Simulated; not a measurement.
{"formula": "Cs3LaBi2Se6", "space_group": "C2/m", "property": "effective masses", "method": {"name": "r²SCAN+rVV10 without spin–orbit coupling or phonons, as the bare bands' conductivity masses, averaged over each edge's carriers at 300 K", "program": "The DFT code and BoltzTraP2 26.3.1", "known_error": "Without spin–orbit coupling, masses in compounds of Tl, Pb, Bi, Po or At can be far off, and in our tests on two lead chalcogenides were about four times the measured ones or more."}, "notes": ["A carrier's mass is the harmonic mean over directions.", "The distance to the next band is the least at one k-point, among the states within 0.1 eV of the edge.", "Spin–orbit coupling on its heavy atoms can change the masses markedly.", "Coordinates of k are in the reciprocal axes of the conventional cell.", "The remaining notes are on the crystal's structure and ground state.", "Without spin–orbit coupling, the gap in r²SCAN+rVV10 of a compound of Pb, Bi or Po can be far wider than the real one, as it is in PbTe and Bi₂Te₃.", "With spin–orbit coupling a gap in r²SCAN+rVV10 is usually too narrow, so it needn't be nearer the real one than the gap without."], "values": {"electron_mass_mₑ": 0.68, "electron_masses_by_direction_mₑ": {"at 6° from a": 0.43, "along b": 0.54, "at 6° from the normal to the ab plane": 3.5}, "electron_density_of_states_mass_mₑ": 0.88, "effective_density_of_conduction_states_at_300_K_per_cm3": 2.1e+19, "conduction_bottom_at": "zone-boundary point k = (0, 0, 0.5)", "distance_to_the_next_conduction_band_eV": 0.7, "hole_mass_mₑ": 1.5, "hole_masses_by_direction_mₑ": {"at 8° from a": 1.0, "along b": 1.3, "at 8° from the normal to the ab plane": 5.8}, "hole_density_of_states_mass_mₑ": 4.1, "effective_density_of_valence_states_at_300_K_per_cm3": 2.1e+20, "valence_top_at": "near k = (0.11, 0, −0.3)", "distance_to_the_next_valence_band_eV": 0.05}, "structure": {"cell": {"a": 7.548, "b": 13.078, "c": 8.703, "beta": 106.82}, "sites": [["Cs", "2a", 0, 0, 0], ["Cs", "4g", 0, 0.3338, 0], ["La", "2d", 0, 0.5, 0.5], ["Bi", "4h", 0, 0.1666, 0.5], ["Se", "4i", 0.2255, 0, 0.6937], ["Se", "8j", 0.234, 0.3305, 0.694]], "relaxed_in": "r²SCAN+rVV10", "starting_structure": "a calculated one from the Alexandria database"}, "ground_state": {"method": "r²SCAN+rVV10", "program": "dft", "energy_above_hull_meV_per_atom": 0, "magnetic_order": "none"}, "run_times": {"this_property": ["r²SCAN+rVV10 single point with band energies, 5 runs (12 atoms, 3×3×3 k-mesh): from 14 s (bands at 55 k-points) to 45 s (bands at 320 k-points) on 16 vCPUs (Intel Xeon), summing to 2.7 min.", "r²SCAN+rVV10 single point with band energies, 2 runs (12 atoms, 3×3×3 k-mesh): 19 s (bands at 1 k-point) and 37 s (bands at 16 k-points) on 4 vCPUs (Intel Xeon).", "BoltzTraP2, band interpolation and Boltzmann transport (12 atoms, 6 bands, 570 irreducible k-points): 39 s on 4 vCPUs (AMD EPYC).", "Together these used 50 vCPU-minutes."]}}